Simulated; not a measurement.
{"formula": "C24H42As2Br2Pd", "space_group": "P-1", "property": "band gap", "method": {"name": "HSE06, without phonons or spin–orbit coupling, but for the values that name the coupling", "program": "dft", "known_error": ""}, "notes": ["Coordinates of k are in the reciprocal axes of the conventional cell."], "structure": {"cell": {"a": 8.825, "b": 9.1, "c": 9.295, "alpha": 110.09, "beta": 103.93, "gamma": 95.47}, "sites": [["Pd", "1a", 0, 0, 0], ["C", "2i", 0.0864, 0.7472, 0.6178], ["C", "2i", 0.1343, 0.1938, 0.7364], ["C", "2i", 0.1622, 0.4667, 0.1507], ["C", "2i", 0.2491, 0.8422, 0.6547], ["C", "2i", 0.2498, 0.4701, 0.7857], ["C", "2i", 0.2597, 0.3159, 0.7361], ["C", "2i", 0.2831, 0.3781, 0.2061], ["C", "2i", 0.3233, 0.8328, 0.5434], ["C", "2i", 0.3269, 0.9509, 0.825], ["C", "2i", 0.3247, 0.3822, 0.3554], ["C", "2i", 0.3567, 0.2829, 0.0849], ["C", "2i", 0.3944, 0.2581, 0.676], ["As", "2i", 0.1985, 0.1084, 0.9066], ["H", "2i", -0.0019, 0.824, 0.6337], ["H", "2i", 0.045, 0.6594, 0.4953], ["H", "2i", 0.0271, 0.2393, 0.7523], ["H", "2i", 0.0638, 0.3856, 0.0479], ["H", "2i", 0.0849, 0.6857, 0.7002], ["H", "2i", 0.101, 0.0878, 0.6253], ["H", "2i", 0.1118, 0.5275, 0.246], ["H", "2i", 0.1531, 0.512, 0.8306], ["H", "2i", 0.2145, 0.5556, 0.1125], ["H", "2i", 0.2697, 0.7541, 0.4193], ["H", "2i", 0.2722, 0.451, 0.4447], ["H", "2i", 0.3382, 0.558, 0.7807], ["H", "2i", 0.3491, 0.1634, 0.5566], ["H", "2i", 0.3346, 0.8863, 0.9056], ["H", "2i", 0.4132, 0.3174, 0.3923], ["H", "2i", 0.4406, 0.9042, 0.5741], ["H", "2i", 0.4096, 0.3554, 0.03], ["H", "2i", 0.4456, 0.0138, 0.8421], ["H", "2i", 0.4458, 0.226, 0.1372], ["H", "2i", 0.466, 0.2067, 0.7532], ["H", "2i", 0.473, 0.3549, 0.6707], ["Br", "2i", 0.2136, 0.9205, 0.1636]], "relaxed_in": "r²SCAN+rVV10", "starting_structure": "a measured one from the Crystallography Open Database"}, "values": {"band_gap_eV": 3.26, "gap_type": "indirect", "valence_top_at": "zone-boundary point k = (0.5, 0.5, −0.5)", "conduction_bottom_at": "Γ", "least_direct_gap_eV": 3.36, "least_direct_gap_at": "zone-boundary point k = (0, 0, 0.5)", "band_gap_with_spin_orbit_eV": 3.21}, "ground_state": {"method": "r²SCAN+rVV10", "program": "dft", "energy_above_hull_meV_per_atom": 127, "band_gap_eV": 2.26, "magnetic_order": "none"}, "notes_on_the_results": {"notes": ["The gap with spin–orbit coupling is HSE06's, less the 0.05 eV that the coupling takes from the gap in r²SCAN on this structure.", "The remaining notes are on the crystal's structure and ground state.", "Its volume ends 7% smaller than in the measured structure from which it began. The calculation leaves out thermal and zero-point expansion."]}, "run_times": {"this_property": ["HSE06 single point with band energies (71 atoms, 18 k-points, bands at 6 k-points): 35 s on 32 vCPUs (AMD EPYC).", "r²SCAN single point, 2 runs (71 atoms): 16 s (18 k-points) and 19 s (64 k-points) on 16 vCPUs.", "r²SCAN single point with band energies, 2 runs (71 atoms, 18 k-points): 17 s (bands at 29 k-points) and 23 s (bands at 76 k-points) on 16 vCPUs (AMD EPYC).", "r²SCAN+SOC single point with band energies (71 atoms, 18 k-points, with a search for the band edges over many further k-points): 27 s on 16 vCPUs (AMD EPYC).", "Together these used 46 vCPU-minutes.", "Of these, the runs added for a study of the band edges with spin–orbit coupling (methods run: r²SCAN, r²SCAN+SOC) used 27 vCPU-minutes.", "A calculation may also rest on runs that weren't added for it."]}}